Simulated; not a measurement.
{"formula": "Cu2CdSnTe4", "space_group": "I-42m", "property": "vacancy", "of": {"defect": "Te vacancy", "charge": 0}, "method": {"name": "r²SCAN+rVV10 supercell, relaxed in a fixed cell", "program": "dft", "known_error": "In 25 pure metals the vacancy's energy was 0.3 eV from the measured one on average and up to 1.1 eV off, and five vacancies other than O's in compounds with a gap were 0.2 to 1.1 eV too low; no alloy or metallic compound was checked, and of magnetic compounds only two oxides, whose O vacancies were 0.3 and 0.9 eV too high."}, "notes": ["It is in a supercell of 64 atoms that repeats every 12.4 Å.", "In the compound the chemical potential of Te is at most its element's, and wherever it is lower, the vacancy costs less by as much.", "Only the neutral defect was calculated, though in a crystal with a gap a charged one may cost less.", "The values leave out spin–orbit coupling.", "The remaining notes are on the crystal's structure and ground state.", "r²SCAN+rVV10 puts Cu's and Ag's filled d levels too high, so such a compound's gap is typically 0.6 to 1.1 eV too narrow, and can close.", "With spin–orbit coupling a gap in r²SCAN+rVV10 is usually too narrow, so it needn't be nearer the real one than the gap without."], "caution": "Some of these results are doubtful; see the notes after them.", "structure": {"cell": {"a": 6.218, "c": 12.299}, "sites": [["Cu", "4d", 0, 0.5, 0.25], ["Cd", "2a", 0, 0, 0], ["Sn", "2b", 0, 0, 0.5], ["Te", "8i", 0.2479, 0.2479, 0.358]], "relaxed_in": "r²SCAN+rVV10", "starting_structure": "a calculated one from the Materials Project"}, "values": {"formation_energy_with_its_atom_put_in_its_element_eV": 1.86, "element_as": "trigonal Te (space group P3_121)", "change_of_net_moment_muB": 0.0}, "ground_state": {"method": "r²SCAN+rVV10", "program": "dft", "energy_above_hull_meV_per_atom": 12, "magnetic_order": "none"}, "notes_on_the_results": {"notes": ["With no atom moved, it would take 2.92 eV in a run without spin, and perhaps far less with spin.", "Relaxing moves the nearest atoms: 2 Cu by 0.59 Å outwards; 1 Sn by 0.64 Å inwards; 1 Cd by 0.36 Å outwards.", "The crystal's gap in r²SCAN+rVV10 is 0.19 eV, and the vacancy leaves no level deep in it, and no free electrons or holes. Its filled levels lie in the valence band or near it, so any electrons that it frees lie that low, which doesn't rule out a deep donor.", "A learned potential (PET-OMat) gave DFT its first guess. It also pushed the atoms around this vacancy to look for other minima, and the lowest that it reached in that way led DFT to the same energy as another starting structure. From the undistorted crystal, DFT reached the same energy."]}, "run_times": {"this_property": ["The learned potential PET-OMat, relaxations of a supercell with a vacancy (63 atoms, 1 defect position): 55 s on 16 vCPUs (AMD EPYC).", "r²SCAN+rVV10 relaxation in a fixed cell, 4 runs (9 k-points): from 84 s (64 atoms, 4 steps) to 3.0 min (63 atoms, 10 steps) on 16 vCPUs (AMD EPYC), summing to 8.8 min.", "r²SCAN+rVV10 single point, 8 runs (63 atoms): from 46 s (9 k-points) to 2.3 min (3×3×3 k-mesh) on 16 vCPUs (AMD EPYC), summing to 13 min.", "r²SCAN+rVV10 single point (8 atoms, 72 k-points): 10 s on 4 vCPUs (AMD EPYC).", "Together these used 6.1 vCPU-hours.", "Its runs, timed or not, include those on the perfect crystal, but not any shared ones behind its element's energy."]}}